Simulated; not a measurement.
{"material": "amorphous Hf₇₂Si₂₈ oxide", "nominal_atomic_percent": {"Hf": 24.0, "O": 66.67, "Si": 9.33}, "how_its_cells_were_made": "The learned potential PET-MAD-S 1.6 cooled 6 melts of about 100 atoms (starting temperature 4200 to 4500 K) at 93 to 98 K/ps, with its pressure corrected to DFT's, to 45% of their starting temperature, and then to 300 K in a few ps. VASP, in r²SCAN+rVV10 without spin, then relaxed each glass's atoms and volume at 0 K. Springs kept the hot anions from pairing. So fast a quench leaves more disorder than a real glass has, and the composition may really crystallise or unmix.", "cell": "Number 1 of 6. One cell's values scatter about the glass's.", "atoms_in_the_cell": {"Hf": 24, "O": 66, "Si": 9}, "structure": {"method": "A learned potential's quench, last relaxed in r²SCAN+rVV10 by our DFT code.", "cubic_cell_side_angstrom": 10.605, "positions_angstrom": {"Hf": [[5.68, 4.22, 5.42], [8.7, 0.49, 1.67], [6.79, 5.12, 8.1], [8.98, 2.39, 9.56], [2.19, 1.73, 1.46], [2.72, 6.61, 0.38], [2.74, 1.78, 5.62], [10.35, 0.2, 7.52], [4.24, 9.49, 0.86], [7.57, 1.66, 5.96], [10.4, 3.49, 4.87], [4.6, 6.92, 3.0], [2.16, 1.78, 8.72], [10.26, 5.74, 10.4], [5.26, 1.23, 3.06], [7.1, 6.95, 0.65], [7.91, 6.87, 4.82], [4.67, 3.84, 0.74], [2.88, 9.48, 3.83], [2.67, 4.44, 3.6], [3.09, 5.25, 8.06], [10.17, 8.21, 2.17], [7.59, 4.16, 2.29], [0.95, 7.05, 4.89]], "O": [[1.35, 3.63, 1.96], [2.94, 2.6, 10.45], [9.27, 9.46, 8.58], [5.2, 7.7, 0.9], [6.12, 5.23, 1.24], [6.11, 2.84, 2.0], [0.77, 5.12, 4.33], [0.78, 6.76, 1.24], [1.52, 2.78, 4.35], [2.73, 6.44, 4.06], [9.76, 10.12, 3.15], [9.54, 7.05, 3.54], [7.85, 8.97, 1.78], [7.23, 0.37, 3.09], [4.89, 5.16, 3.84], [4.46, 8.19, 4.7], [3.69, 3.52, 5.24], [5.31, 9.55, 2.82], [2.37, 3.46, 7.76], [0.77, 8.41, 9.78], [9.68, 6.07, 8.53], [0.22, 1.51, 9.27], [3.99, 0.54, 4.65], [1.09, 1.54, 6.76], [8.6, 5.52, 1.14], [8.78, 1.49, 7.64], [6.13, 2.34, 4.6], [7.51, 4.9, 4.13], [3.88, 6.72, 6.96], [3.26, 8.37, 9.86], [1.42, 0.32, 4.37], [8.66, 2.53, 1.17], [2.27, 8.55, 5.74], [3.71, 2.75, 2.42], [5.39, 0.6, 0.96], [5.64, 2.68, 9.92], [9.49, 1.52, 4.83], [6.63, 7.31, 3.08], [7.26, 3.45, 6.59], [1.7, 10.17, 8.17], [10.04, 4.2, 6.68], [9.94, 9.88, 0.59], [3.45, 5.4, 1.8], [2.44, 0.0, 10.54], [1.31, 6.09, 6.9], [6.83, 6.07, 6.32], [9.13, 7.6, 0.04], [6.28, 0.48, 6.79], [1.07, 8.52, 3.45], [5.01, 4.46, 7.46], [6.78, 6.6, 9.39], [3.25, 0.2, 2.27], [0.14, 1.51, 1.72], [3.12, 8.23, 2.06], [1.59, 5.72, 9.6], [7.66, 0.87, 10.27], [4.44, 9.22, 7.17], [7.51, 8.88, 4.66], [9.58, 3.69, 3.0], [3.76, 1.18, 7.44], [8.07, 3.99, 9.13], [10.12, 9.81, 5.81], [5.31, 0.03, 9.2], [4.03, 5.3, 9.91], [9.67, 6.74, 6.0], [10.36, 3.74, 0.06]], "Si": [[10.37, 3.14, 1.64], [10.4, 0.12, 4.52], [6.04, 1.15, 10.18], [10.34, 5.73, 7.12], [9.81, 8.88, 9.92], [4.96, 0.07, 7.58], [3.79, 8.1, 6.21], [6.9, 9.14, 3.17], [2.03, 9.39, 9.52]]}}, "density": {"method": "The volume that VASP's r²SCAN+rVV10 gave after the learned potential's quench.", "known_error": "It was 4% from the measured density (root mean square) in 45 oxide glasses and dense films.", "g_per_cm3": 7.79}, "thermal_conductivity": {"method": "Calculated by the harmonic theory of Allen and Feldman, in r²SCAN+rVV10 without spin, by our plane-wave PAW DFT code. That relaxed the cell's atoms again at its volume, to 0.003 eV/Å, and found its force constants by perturbation theory, at 500 eV and Γ. They were interpolated to 4×4×4 wavevectors, with the long-ranged forces of the Born charges. A mode's diffusivity sums its couplings to the others by the heat flux, and we gave that sum's delta function a Gaussian's standard deviation of 1.2 meV, which is four spacings of the lower half of the modes. The modes have Bose–Einstein statistics, and the structure is frozen at every temperature. Anharmonicity, the long free paths of sound waves, any electrons' heat and a film's interfaces are left out.", "known_error": "It usually reads low, and it failed its check on films. For about 55 bulk oxide glasses at room temperature, it gave a median 0.8 of the measured value, and 0.65 to 1.1 for eight in ten. About a quarter of those were measured as diffusivities, which we multiplied by our own heat capacities. For 19 oxide and nitride films the median was 0.8 too, but that range was 0.5 to 1.6, and it predicted the changes between one laboratory's films no better than assuming none. In–Zn and In–Ga–Zn oxides read 0.45 to 0.75, and no oxide of Hf or Zr could be checked. Other temperatures are nearly unchecked, and the cold values can be much lower still, as Si₃N₄'s was at 100 K.", "at_300_k_w_per_m_k": 0.733, "along_x_y_and_z_at_300_k_w_per_m_k": [0.756, 0.732, 0.711], "by_temperature_w_per_m_k": {"100 K": 0.354, "150 K": 0.493, "200 K": 0.599, "250 K": 0.676, "300 K": 0.733, "400 K": 0.806, "500 K": 0.848, "600 K": 0.873}}, "dielectric_response": {"method": "Perturbation theory in r²SCAN+rVV10 by our DFT code, on a shifted 2×2×2 mesh, with the ions' part from the harmonic modes at Γ. One soft mode can dominate that part in a cell.", "known_error": "These weren't themselves checked against measurements. In 356 oxide cells both constants were a median 2% above those of a method in VASP, whose static constant erred by about 25% against measured oxides. That one was 1.6 to 1.8 times too high for five of nine films with much La or Zr, and only 0.4 to 0.6 of the four highest measured constants, those of Nb₂O₅, SrTa₂O₆, LaLuO₃ and a bismuth borate.", "electronic_dielectric_constant": 3.87, "static_dielectric_constant": 14.8, "mean_born_charges_e": {"Hf": 4.87, "O": -2.25, "Si": 3.5}}, "run_times": ["r²SCAN+rVV10 relaxation, perturbation theory with a field and Allen–Feldman sums in our DFT code (99 atoms): 729 s on 16 vCPUs (AMD EPYC)."]}